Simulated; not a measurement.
{"formula": "SnTe", "space_group": "Pnma", "property": "band gap under pressure", "method": {"name": "r²SCAN+rVV10, from cells of slightly less and more volume with the shape and atoms relaxed, at 0 K", "program": "dft", "known_error": "In our tests of r²SCAN on nine mostly stiff crystals without moments, the gap's dE/d ln V was on average 1.0 eV from the measured one and its dE/dP 7 meV per GPa, though a soft crystal's error per GPa can be many times that."}, "notes": ["Its molecules, chains or layers are only weakly bound to one another, so the modulus, and any slope per GPa, is rough.", "The slopes leave out spin–orbit coupling, which can change them."], "caution": "The crystal's structure or ground state is in some doubt; see the notes after the results.", "values": {"gap_slope_with_pressure_meV_per_GPa": -217, "gap_slope_with_log_volume_eV": 5.26, "least_direct_gap_slope_with_log_volume_eV": 2.9, "hydrostatic_bulk_modulus_GPa": 24.2}, "measured": ["Measured on SnTe (cubic, Fm-3m): bulk modulus 43.5 GPa (300 K).", "Measured on SnTe (rock-salt, Fm-3m): bulk modulus 42 GPa.", "Measured on SnTe (cubic, Fm-3m): bulk modulus 43.3 GPa (single crystal, 250 K, from single-crystal elastic constants)."], "structure": {"cell": {"a": 12.255, "b": 4.429, "c": 4.748}, "sites": [["Sn", "4c", 0.12, 0.25, 0.0922], ["Te", "4c", 0.358, 0.25, 0.0112]], "relaxed_in": "r²SCAN+rVV10", "starting_structure": "a calculated one from the Open Quantum Materials Database"}, "ground_state": {"method": "r²SCAN+rVV10", "program": "dft", "energy_above_hull_meV_per_atom": 13, "band_gap_eV": 0.28, "band_gap_with_spin_orbit_eV": 0.21, "magnetic_order": "none"}, "notes_on_the_results": {"notes": ["With 1% less and more volume (steps of 0.01 in ln V), and the shape and atoms relaxed, the pressure changes by +0.25 and −0.23 GPa, which is a bulk modulus of 24.2 GPa. Each 1% of volume changes a by 0.32%, b by 0.09% and c by 0.59%.", "The r²SCAN+rVV10 gap changes by −53 meV when squeezed and by +52 meV when stretched, so dE/d ln V is 5.26 eV and dE/dP is −217.2 meV per GPa.", "The least direct gap changes by −29 meV when squeezed and by +29 meV when stretched, so its dE/d ln V is 2.90 eV and its dE/dP is −119.8 meV per GPa.", "The remaining notes are on the crystal's structure and ground state.", "The crystal lies 13 meV per atom above another structure of this formula, a measured one (COD 4031692) in space group Fm-3m.", "In r²SCAN+rVV10, a gap as narrow as this crystal's is often half the real one, or less."]}, "run_times": {"this_property": ["r²SCAN+rVV10 relaxation in a fixed cell, 8 runs (8 atoms, 168 k-points): from 7 s (1 step) to 44 s (6 steps) on 16 vCPUs (AMD EPYC), summing to 2.4 min.", "r²SCAN+rVV10 single point with band energies, 3 runs (8 atoms, 100 k-points, bands at 123 k-points): 6 to 11 s each on 16 vCPUs (AMD EPYC), summing to 25 s.", "Together these used 45 vCPU-minutes."]}}